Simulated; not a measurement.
{"formula": "Sr2RuGa6", "space_group": "P-3m1", "property": "plasma frequency and Fermi velocity", "method": {"name": "r²SCAN", "program": "The DFT code and BoltzTraP2 26.3.1", "known_error": "In our tests on 28 metals, its plasma frequencies missed the measured ones by 13% in the median and were mostly too high, most of all in the magnets Fe and FeSn, at 1.7 and 2.6 times the measured."}, "notes": ["BoltzTraP2 interpolated the bands from 376 irreducible k-points. The sums over the Fermi surface are at 300 K, without spin–orbit coupling. The plasma frequency is Drude's, unscreened. All electrons are taken to have one mean free path λ, which isn't calculated. Correlations that make electrons heavier are left out."], "values": {"plasma_frequency_eV": 3.39, "rms_fermi_velocity_1e5_m_per_s": 5.47, "resistivity_times_mean_free_path_1e-16_ohm_m2": 25.0, "lowest_plasma_frequency_eV": 3.19, "highest_plasma_frequency_eV": 3.76, "resistivity_times_mean_free_path_along_best_axis_1e-16_ohm_m2": 20.6, "resistivity_times_mean_free_path_along_worst_axis_1e-16_ohm_m2": 27.9}, "structure": {"cell": {"a": 6.019, "c": 5.84}, "sites": [["Sr", "2d", "1/3", "2/3", 0.1586], ["Ru", "1a", 0, 0, 0], ["Ga", "6i", 0.1655, 0.8345, 0.6753]], "relaxed_in": "r²SCAN", "starting_structure": "a calculated one from the Alexandria database"}, "ground_state": {"method": "r²SCAN", "program": "dft", "energy_above_hull_meV_per_atom": 147, "magnetic_order": "none"}, "notes_on_the_results": {"notes": ["The plasma frequency is 3.19 eV in the ab plane and 3.76 along c, with a root mean square of 3.39. On their own k-mesh, these sums have 0.30 states per eV and atom at the Fermi level.", "The resistivity times λ is 27.9 × 10⁻¹⁶ Ω m² in the ab plane and 20.6 along c, with a harmonic mean of 25.0."]}, "run_times": {"this_property": ["r²SCAN single point with band energies (9 atoms, 336 k-points, bands at 62 k-points): 21 s on 4 vCPUs (Intel Xeon).", "r²SCAN single point with band energies, 4 runs (9 atoms, 336 k-points): from 7 s (bands at 146 k-points) to 20 s (bands at 320 k-points) on 16 vCPUs, summing to 52 s.", "BoltzTraP2, band interpolation and Boltzmann transport, 3 runs (9 atoms, 5 bands): from 5 s (146 irreducible k-points) to 7 s (376 irreducible k-points) on 4 vCPUs (AMD EPYC), summing to 18 s.", "Together these used 16 vCPU-minutes."]}}